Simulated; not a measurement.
{"formula": "LuCrO3", "space_group": "Pnma", "property": "relaxed structure and formation energy", "method": {"name": "r²SCAN+U (U = 1 eV on Cr)", "program": "dft", "known_error": "On oxides and halides with a U in our tests, it missed measured formation enthalpies by 0.03 eV per atom and volumes by 1% on average. Its competing phases and elements may have used any of our builds. Put on one zero, their energies agreed within 0.13 meV per atom in nine of ten, but about one magnetic run in fifty ended in another state."}, "notes": ["A learned potential took the relaxation's first steps, and DFT finished it. No distortion of lower symmetry was looked for, except any that an order of spins or orbitals brings, so the crystal may be unstable against one.", "The hull is built from a list of measured and predicted phases of these elements, in the same method. Most of those were relaxed by a learned potential and then loosely by DFT, which in a few left the potential's cell as it was.", "The energies of the metals with a U, and of O₂, F₂ and Cl₂, each have a shift that is fitted to measured formation enthalpies.", "A label such as O1 counts that element's sites, in the structure's order.", "The formation energy is relative to hcp Lu (ferromagnetic in r²SCAN, unlike the real metal; the moments lower that metal by about 25 meV per Lu atom), Cr's fitted energy and O₂'s fitted energy.", "In our tests on oxides, the gap in r²SCAN with a U missed measured ones by 0.5 eV on average, and was about as often too wide as too narrow.", "r²SCAN+U can choose the wrong magnetic order, or give one to a crystal that really has none."], "values": {"formation_energy_eV_per_atom": -3.195, "energy_above_hull_meV_per_atom": 0, "band_gap_eV": 3.03, "gap_is_direct": false, "least_direct_gap_eV": 3.05, "density_g_per_cm3": 8.58, "volume_Å3_per_atom": 10.64, "magnetic_order": "antiferromagnetic", "kind_of_order_is_decided_in_this_method": true, "net_moment_μB_per_formula_unit": 0.0, "dimensions_of_bonding": 3, "is_polar": false, "nearest_neighbours_Å": {"Cr–O": 1.98, "Lu–O": 2.17}, "neighbours": {"Lu": "8 O at 2.17 to 2.65 Å [1 more O at 3.15 Å]", "Cr": "6 O (4 at 1.98 and 2 at 1.99 Å) [CrO₆ octahedron]", "O1": "2 Cr at 1.98 Å and 2 Lu at 2.17 and 2.24 Å", "O2": "2 Cr at 1.98 and 1.99 Å (143° apart) and 3 Lu (1 at 2.22, 1 at 2.43 and 1 at 2.65 Å)"}, "shortest_distances_of_other_pairs_Å": {"Lu–Cr": 3.01, "Lu–Lu": 3.63, "Cr–Cr": 3.74}, "lowest_mixture_of_other_formulas": [{"formula": "Cr2O3", "space_group": "R-3c", "share_of_atoms": 0.5, "formation_energy_eV_per_atom": -2.375, "structure_is_from": "the Materials Project"}, {"formula": "Lu2O3", "space_group": "Ia-3", "share_of_atoms": 0.5, "formation_energy_eV_per_atom": -3.949, "structure_is_from": "the Materials Project"}], "energy_above_that_mixture_meV_per_atom": -33}, "structure": {"cell": {"a": 5.502, "b": 7.485, "c": 5.167}, "sites": [["Lu", "4c", 0.0716, 0.25, 0.479], ["Cr", "4a", 0, 0, 0], ["O", "4c", 0.4566, 0.25, 0.6185], ["O", "8d", 0.1952, 0.5597, 0.6893]], "relaxed_in": "r²SCAN+U (U = 1 eV on Cr)", "before_relaxation": {"source": "a calculated one from the Materials Project", "space_group": "Pnma", "cell": {"a": 5.485, "b": 7.457, "c": 5.135}, "sites": [["Lu", "4c", 0.0735, 0.25, 0.4775], ["Cr", "4a", 0, 0, 0], ["O", "4c", 0.4533, 0.25, 0.6235], ["O", "8d", 0.1935, 0.5624, 0.6875]]}}, "measured": ["The measured magnetic order is antiferromagnetic, in a G-type pattern, at 1.5 K, by neutron diffraction, on a powder (Muñoz et al., Acta Crystallographica Section B: Structural Science, Crystal Engineering and Materials, 2024).", "The measured ordered moment of its Cr atoms is 2.76 μB, at 1.5 K, by neutron diffraction, on a powder (Muñoz et al., Acta Crystallographica Section B: Structural Science, Crystal Engineering and Materials, 2024).", "The measured Néel temperature is 112.6 K, by AC magnetic susceptibility, on a polycrystal (Muñoz et al., Acta Crystallographica Section B: Structural Science, Crystal Engineering and Materials, 2024).", "A real order can be non-collinear, or repeat over a longer distance than any of the few arrangements that are calculated.", "An ordered moment that is measured by neutrons includes the orbital part, and in an antiferromagnet is lowered by zero-point fluctuations of the spins, while a calculated one is the spin within a sphere."], "notes_on_the_results": {"notes": ["Through its 8 O, Lu shares faces with 2 Cr, edges with 4 Lu and 4 Cr, and corners with 6 Lu and 2 Cr. Through its 6 O, Cr shares faces with 2 Lu, edges with 4 Lu, and corners with 2 Lu and 6 Cr (Cr–O–Cr 141 to 143°).", "Learned potentials relaxed some other structures of this formula and put them higher, and DFT didn't calculate them. The nearest is in space group R-3c, and is estimated to lie about 95 meV per atom higher.", "The relaxed crystal is itself among the listed phases, one from the Materials Project, and the Materials Project or the COD lists a sample in its space group.", "Occupations of the d shells' natural orbitals, out of 1 for each spin, with U = 1 eV on Cr: Cr, majority 0.98 × 3, 0.30 × 2 and minority 0.25, 0.24, 0.11, 0.10, 0.09.", "The band gap is indirect, from the zone-boundary point k = (0.5, 0, 0.5) to Γ. The least direct gap lies at Γ. Here k is in the reciprocal axes of the conventional cell."]}, "run_times": {"relaxation_and_ground_state": ["r²SCAN+U single point, 10 runs (20 atoms): from 13 s (54 k-points, light settings) to 21 s (54 k-points, spin-polarised, light settings) on 4 vCPUs (AMD EPYC), summing to 2.8 min.", "r²SCAN+U single point, 15 runs (spin-polarised): from 13 s (40 atoms, 3×3×3 k-mesh, light settings) to 22 s (40 atoms, 24 k-points, light settings) on 16 vCPUs (AMD EPYC), summing to 4.3 min.", "r²SCAN+U relaxation, 2 runs (20 atoms, 54 k-points, spin-polarised, 5 steps): 14 to 15 s each on 16 vCPUs (AMD EPYC).", "r²SCAN+U single point with band energies, 2 runs (20 atoms, 200 k-points, spin-polarised): 27 s (bands at 56 k-points) and 33 s (bands at 101 k-points) on 16 vCPUs (AMD EPYC).", "Together these used 1.7 vCPU-hours."]}}